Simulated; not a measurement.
{"formula": "KGdHgS3", "space_group": "Cmcm", "property": "magnetic ordering temperature, exchange couplings and magnons", "method": {"name": "r²SCAN+rVV10 fit to collinear orders' energies, with a classical Monte Carlo", "program": "The DFT code and UppASD 6.0.2", "known_error": "Our tests had too few crystals with such spins to give its error."}, "notes": ["The couplings are from the energies of collinear orders, with the relaxed crystal held. 12 runs were made, in cells of up to 24 atoms. The k-meshes have 20 to 48 points.", "The Curie–Weiss temperature is much rougher than an ordering temperature, and can have the wrong sign where couplings compete.", "A coupling's neighbours are the number of such pairs that an atom of its first site has, on average.", "With the same couplings, quantum spins S would have mean-field and Curie–Weiss temperatures (S + 1)/S times as large as these classical ones.", "The model leaves out the spins' dipolar energy, which matters where they order at a few kelvin.", "The values leave out spin–orbit coupling.", "The remaining notes are on the crystal's structure and ground state.", "The gap in r²SCAN+rVV10 is typically 20 to 30% too narrow, by our tests.", "r²SCAN+rVV10 can choose the wrong magnetic order, or give one to a crystal that really has none."], "caution": "Some of these results are doubtful; see the notes after them.", "structure": {"cell": {"a": 4.114, "b": 14.045, "c": 10.69}, "sites": [["K", "4c", 0, 0.2616, 0.25], ["Gd", "4a", 0, 0, 0], ["Hg", "4c", 0, 0.5526, 0.25], ["S", "4c", 0, 0.9342, 0.25], ["S", "8f", 0, 0.3688, 0.5445]], "relaxed_in": "r²SCAN+rVV10", "starting_structure": "a calculated one from the Alexandria database"}, "values": {"neel_temperature_K": 2.5, "mean_field_temperature_K": 7.0, "curie_weiss_temperature_K": -7.9, "model_keeps_the_order": true, "magnon_bandwidth_meV": 0.52, "fastest_magnon_speed_km_per_s": 0.27, "mean_spins_with_what_they_induce_μB": {"Gd": 7.0}, "chief_couplings": [{"pair": "Gd–Gd", "distance_Å": 4.11, "neighbours": 2, "spins": "opposed", "J_meV": -0.66}, {"pair": "Gd–Gd", "distance_Å": 5.35, "neighbours": 2, "spins": "opposed", "J_meV": -0.29}, {"pair": "Gd–Gd", "distance_Å": 6.74, "neighbours": 4, "spins": "parallel", "J_meV": -0.03}, {"pair": "Gd–Gd", "distance_Å": 7.32, "neighbours": 4, "spins": "half opposed", "J_meV": 0.0}]}, "ground_state": {"method": "r²SCAN+rVV10", "program": "dft", "energy_above_hull_meV_per_atom": 58, "magnetic_order": "antiferromagnetic"}, "notes_on_the_results": {"notes": ["They are fitted to E = −Σ J e·e over pairs of unit vectors, so a positive J favours parallel spins. There are 4 couplings, out to 7.3 Å, which take in those of longer bonds. The model lacks a coupling between spins two steps apart along a row of neighbours, at 8.2 Å, which no order in a merely doubled cell can show. The fit misses the energies by 0.00 meV per spin, where those energies span 1.9 meV per spin.", "All of one atom's couplings add up to: Gd +1.80 meV. In such a sum each counts as positive where it favours this order. In the model, parallel spins lie 1.9 meV per spin above this order, with the structure held.", "In the model this order is stable against every small turn, so no spiral, canting or other order lies lower. But the coupling that the model lacks, two steps along a row, can turn such an order into a spiral, and usually lowers the ordering temperature. So a spiral isn't ruled out for the crystal.", "In one direction its order has next to no stiffness, since its layers or chains are hardly coupled or since couplings cancel, and a lone layer or chain of such spins never quite orders. So the Monte Carlo's figure is only an estimate: the temperature at which the order spreads across the finite sample that was simulated, or across one of its layers. Whether and where the real crystal orders would depend on its anisotropy and on quantum fluctuations, which are left out.", "The magnons are from linear spin-wave theory without anisotropy. The long waves' speed in the slowest direction couldn't be settled."]}, "run_times": {"this_property": ["r²SCAN+rVV10 single point, 11 runs (spin-polarised): from 5 s (12 atoms, 48 k-points) to 11 s (24 atoms, 20 k-points) on 16 vCPUs (AMD EPYC), summing to 82 s.", "r²SCAN+rVV10 single point (12 atoms, 48 k-points, spin-polarised): 13 s on 4 vCPUs (AMD EPYC).", "UppASD, classical Heisenberg Monte Carlo temperature scan with the model's ground state and spin waves (4 spins and 24 couplings per cell, supercells of some thousands of spins): 29 s on 16 vCPUs (AMD EPYC).", "Together these used 30 vCPU-minutes."]}}